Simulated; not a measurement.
{"formula": "Sc4Mo3", "space_group": "Cmme", "property": "electric field gradients and quadrupole couplings", "method": {"name": "r²SCAN", "program": "dft", "known_error": "In our tests on 74 crystals, none a known magnet or with a U, 83 quadrupole couplings lay typically 10% from the measured ones, but small ones can be far off, and in four salts with nearly degenerate d orbitals Fe's Mössbauer splittings were mostly 1.6 to 3 times too large."}, "notes": ["The gradients are for atoms at rest. Vzz is the tensor's principal value of largest size. A coupling is the size of eQVzz/h, for the isotope's tabulated quadrupole moment Q (Stone, IAEA, INDC(NDS)-0833, 2021). A site's number counts its element's sites in the structure's order.", "The gradients are those of the magnetic state, whose order, uneven filling of the orbitals or slight distortion can give a site a gradient or an asymmetry that the structure's symmetry forbids. Where it makes a site's atoms differ, the largest is given. An NQR line leaves out the hyperfine field of that order, which would split it.", "The remaining notes are on the crystal's structure and ground state.", "r²SCAN can give a metal moments that are too large, or that the real one lacks, and can choose the wrong order."], "caution": "Some of these results are doubtful; see the notes after them.", "structure": {"cell": {"a": 4.594, "b": 26.715, "c": 4.614}, "sites": [["Sc", "8m", 0, 0.0913, 0.2487], ["Sc", "8m", 0, 0.1878, 0.7419], ["Mo", "4g", 0, 0.25, 0.2215], ["Mo", "8m", 0, 0.0258, 0.7496]], "relaxed_in": "r²SCAN", "starting_structure": "a calculated one from the Alexandria database"}, "values": {"sites": {"Sc1": {"Vzz_1e21_V_per_m2": 0.13, "asymmetry": 0.55, "Vzz_axis": "at 57° to its shortest bond (to Mo)", "isotope": "45Sc", "quadrupole_coupling_size_MHz": 0.716, "highest_NQR_line_MHz": 0.149}, "Sc2": {"Vzz_1e21_V_per_m2": 0.58, "asymmetry": 0.29, "Vzz_axis": "at 59° to its shortest bond (to Mo)", "isotope": "45Sc", "quadrupole_coupling_size_MHz": 3.09, "highest_NQR_line_MHz": 0.658}, "Mo1": {"Vzz_1e21_V_per_m2": 8.71, "asymmetry": 0.12, "isotope": "95Mo", "quadrupole_coupling_size_MHz": 4.64, "highest_NQR_line_MHz": 1.39}, "Mo2": {"Vzz_1e21_V_per_m2": 5.6, "asymmetry": 0.08, "isotope": "95Mo", "quadrupole_coupling_size_MHz": 2.98, "highest_NQR_line_MHz": 0.893}}}, "ground_state": {"method": "r²SCAN", "program": "dft", "energy_above_hull_meV_per_atom": 99, "magnetic_order": "antiferromagnetic"}, "notes_on_the_results": {"notes": ["At Sc1, a coarser mesh of k-points changes the gradient by 5%.", "At Mo1 and Mo2, a coarser mesh of k-points may change the gradient by up to a quarter, or by 0.04 × 10²¹ V/m² where it is small.", "The remaining notes are on the crystal's structure and ground state.", "The crystal's relaxation began in space group I4/mmm with 7 atoms in the primitive cell, and didn't keep that symmetry.", "Against the structure on which the magnetic orders were first compared, the lowest one's relaxation shifts atoms by up to 0.13 Å."]}, "run_times": {"this_property": ["r²SCAN single point with electric field gradients, 2 runs (28 atoms, spin-polarised): 75 s (135 k-points) and 2.3 min (240 k-points) on 16 vCPUs (AMD EPYC)."]}}